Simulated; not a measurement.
{"formula": "TlMnCl4", "space_group": "Cccm", "property": "effective masses", "method": {"name": "r²SCAN+U+rVV10 without spin–orbit coupling or phonons, as the bare bands' conductivity masses, averaged over each edge's carriers at 300 K", "program": "The DFT code and BoltzTraP2 26.3.1"}, "notes": ["A carrier's mass is the harmonic mean over directions.", "The distance to the next band is the least at one k-point, among the states within 0.1 eV of the edge.", "The moments are held in their order, which a real crystal may have lost at 300 K. Another order, even of nearly the same energy, can halve or double a heavy mass.", "Values are capped at 50 mₑ. A heavier mass is only rough, and the interpolation's noise can make it far too light.", "These masses can depend strongly on the U, and with the same U two codes differed by a quarter in one of our tests. Real carriers in such a crystal may hop as small polarons, which are left out.", "The remaining notes are on the crystal's structure and ground state.", "In our tests on five chlorides and bromides, the gap in r²SCAN with a U was up to 1.5 eV too narrow.", "r²SCAN+U+rVV10 can choose the wrong magnetic order, or give one to a crystal that really has none."], "caution": "Some of these results are doubtful; see the notes after them.", "structure": {"cell": {"a": 9.933, "b": 12.091, "c": 7.249}, "sites": [["Tl", "4e", 0.25, 0.25, 0], ["Mn", "4a", 0, 0, 0.25], ["Cl", "8h", 0, 0.1874, 0.25], ["Cl", "8l", 0.172, 0.9958, 0]], "relaxed_in": "r²SCAN+U+rVV10 (U = 1.7 eV on Mn)", "starting_structure": "a calculated one from the Alexandria database"}, "values": {"electron_mass_mₑ": 5.3, "electron_masses_by_direction_mₑ": {"along c": 1.8, "along a": "over 50", "along b": "over 50"}, "electron_density_of_states_mass_mₑ": 5.7, "effective_density_of_conduction_states_at_300_K_per_cm3": 3.5e+20, "distance_to_the_next_conduction_band_of_its_spin_eV": 0.04, "hole_mass_mₑ": 2.1, "hole_masses_by_direction_mₑ": {"along c": 0.9, "along a": 3.2, "along b": 39}, "hole_density_of_states_mass_mₑ": 4.8, "effective_density_of_valence_states_at_300_K_per_cm3": 2.6e+20, "distance_to_the_next_valence_band_of_its_spin_eV": 0.0}, "ground_state": {"method": "r²SCAN+U+rVV10", "program": "dft", "energy_above_hull_meV_per_atom": 156, "magnetic_order": "antiferromagnetic", "kind_of_order_is_decided_in_this_method": false}, "notes_on_the_results": {"notes": ["Electrons: 1.84 mₑ along c, 63 along a and 370 along b, with a harmonic mean of 5.34. Their density-of-states mass, with all bands and valleys, is 5.75 mₑ. At the edge's own wavevector, the next band of its spin lies 0.09 eV higher. Among the states within 0.1 eV of the edge, that vertical distance falls to about 0.04 eV.", "The gap of these bands, 0.64 eV, is well under HSE06's, 1.43, but HSE06 can overstate the gaps of such compounds, so either may be the nearer.", "The magnetic cell is twice as large as the crystal's primitive cell. That folds the bands, so the next band can be the same one, brought from another wavevector.", "The remaining notes are on the crystal's structure and ground state.", "The magnetic order is undecided, since the lowest states are too close to rank with confidence.", "The gap depends on the order: in r²SCAN+U+rVV10 and on the same k-points, another state, with a net moment of 4.0 μB per formula unit, has a gap that is 0.20 eV narrower."], "on_the_method": {"known_error": "We have no test on magnets or on bands as narrow as its electrons', whose masses depend strongly on the functional and the U, and whose real carriers often hop as small polarons."}}, "run_times": {"this_property": ["r²SCAN+U+rVV10 single point with band energies, 7 runs (24 atoms, 48 k-points, spin-polarised): from 22 s (bands at 1 k-point) to 3.0 min (bands at 320 k-points) on 16 vCPUs (Intel Xeon), summing to 10 min.", "BoltzTraP2, band interpolation and Boltzmann transport (24 atoms, 16 bands, 376 irreducible k-points): 6 s on 4 vCPUs (AMD EPYC).", "Together these used 2.7 vCPU-hours."]}}